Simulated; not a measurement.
{"formula": "Sr2ZnNbO6", "space_group": "C2/m", "property": "orbital make-up of the electronic states", "method": {"name": "r²SCAN, with Löwdin's projections of the states", "program": "our DFT code", "known_error": "In our tests on 61 crystals, our DFT code and VASP agreed within 0.05 eV on a centre and 1 point on a share nine times in ten, but another choice of orbitals often changes a share by 10 to 60% of itself, and typically moves a centre by 0.1 eV, or by 0.3 for an early metal's d and 0.7 for a metal's p."}, "notes": ["Our DFT code projects the states on free atoms' orbitals, made orthogonal by Löwdin's method, and our own script averages over energy, so counts and shares are approximate.", "A shell's centre is the mean energy of the middle 80% of its filled states, over all its element's atoms, and its marks are the means around their 10% and 90% points. Its count includes its share of the bonds, so a formally empty shell has one too.", "What a shell has below the lowest energy that is counted, as in the 2s bands of N, O and F, is left out, so its count can be short.", "In our tests against measurement (in arXiv:1505.05245 and arXiv:2007.11150), r²SCAN put the d states of Zn and Cd 1.6 to 3.2 eV too high.", "Energies are from the Fermi level, and states are counted down to −12 eV, or −17 for Zn 3d. A shell may have gaps between its marks, so its centre is a mean and needn't be a level. Weight in a distant band can pull a mark far out, and the centre too.", "Densities of states are of both spins, and are converged to about 5%, except beside narrow peaks and in dips. Those at the Fermi level are averaged over about 0.1 eV, so beside a steep edge they take in its tail.", "The rest of the states lies in shells that aren't named, such as most elements' outer s, or in no orbital, as between the atoms. Most metals' empty p shells aren't projected on, so their neighbours' counts and shares take in part of that weight.", "The empty d shell of Sr is projected on for the shares, and not for the counts.", "The d shell of Sr is wide enough to take in part of the neighbours' states, so its weight at the Fermi level can be too high.", "The remaining notes are on the crystal's structure and ground state.", "Without a U, r²SCAN can turn an insulating oxide or halide with moments into a metal.", "r²SCAN can give a metal moments that are too large, or that the real one lacks, and can choose the wrong order."], "values": {"filled_shells": {"Zn 3d": {"electrons_per_atom": 9.8, "centre_eV": -4.93, "lower_mark_eV": -5.7, "upper_mark_eV": -2.3}, "Nb 4d": {"electrons_per_atom": 2.6, "centre_eV": -3.52, "lower_mark_eV": -5.2, "upper_mark_eV": -2.1}, "O 2p": {"electrons_per_atom": 5.1, "centre_eV": -2.0, "lower_mark_eV": -4.6, "upper_mark_eV": -0.4}}, "states_at_the_fermi_level_per_eV_per_atom": 0.3, "mean_states_per_eV_per_atom_in_ranges_from_the_fermi_level": {"−1.5 to 0 eV": 1.0, "−0.3 to 0 eV": 0.69, "0 to 0.3 eV": 0.22, "0 to 1.5 eV": 0.067}, "shares_at_the_fermi_level_percent": {"O 2p": 87, "Zn 3d": 8, "Sr 4d": 1, "Nb 4d": 1, "the rest": 3}, "states_at_the_fermi_level_per_eV_per_atom_of_its_element": {"Sr 4d": 0.016, "Zn 3d": 0.25, "Nb 4d": 0.03, "O 2p": 0.44}}, "structure": {"cell": {"a": 9.73, "b": 5.605, "c": 5.65, "beta": 125.48}, "sites": [["Sr", "4i", 0.2507, 0, 0.7532], ["Zn", "2a", 0, 0, 0], ["Nb", "2d", 0, 0.5, 0.5], ["O", "4i", 0.2536, 0, 0.3037], ["O", "8j", 0.0261, 0.2529, 0.7721]], "relaxed_in": "r²SCAN", "starting_structure": "a calculated one from the Open Quantum Materials Database"}, "ground_state": {"method": "r²SCAN", "program": "our DFT code", "energy_above_hull_meV_per_atom": 69, "magnetic_order": "ferromagnetic", "kind_of_order_is_decided_in_this_method": false}, "notes_on_the_results": {"notes": ["Within 1.5 eV of the Fermi level the density of states, per eV and atom and averaged over about 0.1 eV, is highest (1.20) at −1.35 eV. It stays above half of that from −2.08 to −0.12 eV, which reaches beyond those 1.5 eV. Within 1.5 eV of the Fermi level it is lowest (0.000) at the upper end of that range."]}, "run_times": {"this_property": ["Our DFT code, r²SCAN single point with density of states, 2 runs (10 atoms, 8×8×8 k-mesh, 14×14×14 k-mesh for the density of states, spin-polarised): 81 to 82 s each on 16 vCPUs (AMD EPYC).", "Of these, the runs added for the analysis of the shells (methods run: r²SCAN) used 22 vCPU-minutes.", "Of these, the runs added for the analysis of the Fermi level (methods run: r²SCAN) used 22 vCPU-minutes.", "A calculation may also rest on runs that weren't added for it."]}}